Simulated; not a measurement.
{"formula": "Na2BiInO4", "space_group": "P2/m", "property": "electric field gradients and quadrupole couplings", "method": {"name": "r²SCAN", "program": "dft", "known_error": "In our tests on 74 crystals, 83 quadrupole couplings of various elements lay typically 10% from the measured ones, and within 25% four times in five, though small ones can be far off."}, "notes": ["The gradients are for atoms at rest. Vzz is the tensor's principal value of largest size. A coupling is the size of eQVzz/h, for the isotope's tabulated quadrupole moment Q (Stone, IAEA, INDC(NDS)-0833, 2021, and for Bi arXiv:2503.19488). A site's number counts its element's sites in the structure's order. The gradients are calculated with harder PAW data than usual, which can change the gradients at elements other than Bi by about a tenth.", "Spin–orbit coupling is left out, which can move the gradients at and beside Bi and In. In our tests it moved some heavy elements' by next to nothing, and Bi's in Bi₂Se₃ by over half.", "The remaining notes are on the crystal's structure and ground state.", "The gap of an oxide of Zn, Cd, In or tetravalent Sn in r²SCAN is often half the real one.", "With spin–orbit coupling a gap in r²SCAN is usually too narrow, so it needn't be nearer the real one than the gap without."], "caution": "Some of these results are doubtful; see the notes after them.", "structure": {"cell": {"a": 5.903, "b": 3.37, "c": 5.858, "beta": 109.58}, "sites": [["Na", "1a", 0, 0, 0], ["Na", "1e", 0.5, 0.5, 0], ["Bi", "1f", 0, 0.5, 0.5], ["In", "1g", 0.5, 0, 0.5], ["O", "2m", 0.2648, 0, 0.7252], ["O", "2n", 0.2761, 0.5, 0.2834]], "relaxed_in": "r²SCAN", "starting_structure": "a calculated one from the Alexandria database"}, "values": {"sites": {"Na1": {"Vzz_1e21_V_per_m2": -0.47, "asymmetry": 0.87, "isotope": "23Na", "quadrupole_coupling_size_MHz": 1.18, "highest_NQR_line_MHz": 0.661}, "Na2": {"Vzz_1e21_V_per_m2": 0.53, "asymmetry": 0.53, "isotope": "23Na", "quadrupole_coupling_size_MHz": 1.32, "highest_NQR_line_MHz": 0.69}, "Bi": {"Vzz_1e21_V_per_m2": 7.79, "asymmetry": 0.35, "Vzz_axis": "at 57° to its shortest bond (to O)", "isotope": "209Bi", "quadrupole_coupling_size_MHz": 79.5, "highest_NQR_line_MHz": 13.1}, "In": {"Vzz_1e21_V_per_m2": 5.19, "asymmetry": 0.16, "isotope": "115In", "quadrupole_coupling_size_MHz": 96.9, "highest_NQR_line_MHz": 16.1}, "O1": {"Vzz_1e21_V_per_m2": 3.36, "asymmetry": 0.01, "isotope": "17O", "quadrupole_coupling_size_MHz": 2.08, "highest_NQR_line_MHz": 0.624}, "O2": {"Vzz_1e21_V_per_m2": -3.26, "asymmetry": 0.59, "isotope": "17O", "quadrupole_coupling_size_MHz": 2.02, "highest_NQR_line_MHz": 0.572}}}, "ground_state": {"method": "r²SCAN", "program": "dft", "energy_above_hull_meV_per_atom": 81, "magnetic_order": "none"}, "notes_on_the_results": {"notes": ["By Löwdin's projections, Bi's p orbital along the axis of Vzz holds 0.59 electrons, and the two across it 0.57 each on average. These counts move charge from anions to cations, so they compare only between sites with like neighbours, and to about 0.03 electron. In our tests an imbalance of under 0.2 electron followed the gradient poorly.", "Where the asymmetry is near 1, Vzz's sign and axis say little."]}, "run_times": {"this_property": ["r²SCAN single point with electric field gradients (8 atoms, 336 k-points, 800 eV cutoff): 37 s on 4 vCPUs (Intel Xeon).", "r²SCAN single point (8 atoms, 336 k-points): 21 s on 4 vCPUs (Intel Xeon).", "Together these used 3.9 vCPU-minutes."]}}